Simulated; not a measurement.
{"material": "amorphous Al₈₆Mg₁₄ oxide", "nominal_atomic_percent": {"Al": 35.39, "Mg": 5.76, "O": 58.85}, "how_its_cells_were_made": "The learned potential PET-MAD-S 1.6 cooled 6 melts of about 102 atoms (starting temperature 3100 to 3500 K) at 68 to 77 K/ps, with its pressure corrected to DFT's, to 45% of their starting temperature, and then to 300 K in a few ps. VASP, in r²SCAN+rVV10 without spin, then relaxed each glass's atoms and volume at 0 K. Springs kept the hot anions from pairing. So fast a quench leaves more disorder than a real glass has, and the composition may really crystallise or unmix.", "cell": "Number 6 of 6. One cell's values scatter about the glass's.", "atoms_in_the_cell": {"Al": 36, "Mg": 6, "O": 60}, "structure": {"method": "A learned potential's quench, last relaxed in r²SCAN+rVV10 by our DFT code.", "cubic_cell_side_angstrom": 10.327, "positions_angstrom": {"Al": [[3.33, 1.72, 3.64], [5.09, 5.53, 0.2], [3.41, 4.98, 8.04], [0.79, 9.91, 2.97], [7.82, 4.91, 8.84], [3.0, 4.34, 5.36], [8.37, 7.58, 9.99], [10.26, 1.14, 8.0], [9.3, 7.07, 2.5], [7.71, 2.6, 6.77], [7.62, 2.53, 3.95], [0.03, 3.18, 10.1], [10.06, 9.24, 5.84], [2.07, 7.87, 1.83], [7.22, 7.98, 4.9], [9.38, 6.89, 7.33], [0.04, 2.88, 2.39], [2.63, 9.75, 6.62], [4.56, 9.17, 3.06], [2.41, 4.51, 1.49], [7.24, 1.72, 9.57], [2.46, 2.17, 7.47], [6.38, 7.1, 2.26], [8.53, 10.02, 3.16], [2.31, 1.01, 1.02], [9.23, 0.14, 0.1], [0.37, 4.08, 7.43], [1.18, 5.58, 3.52], [8.65, 5.42, 5.05], [6.3, 9.41, 0.26], [6.06, 0.42, 4.95], [1.26, 8.72, 9.24], [7.63, 4.38, 1.61], [4.03, 0.07, 8.73], [4.1, 2.74, 10.0], [2.72, 7.64, 5.0]], "Mg": [[7.57, 9.79, 7.6], [5.82, 1.47, 1.78], [0.37, 1.78, 5.18], [0.77, 6.06, 9.74], [6.07, 4.75, 5.97], [4.38, 7.8, 8.01]], "O": [[7.01, 4.02, 7.6], [7.33, 0.52, 0.59], [9.39, 10.21, 7.09], [7.12, 0.65, 3.44], [6.79, 3.12, 2.5], [9.53, 4.43, 8.96], [7.12, 1.32, 7.91], [8.23, 8.28, 3.35], [2.16, 6.1, 2.17], [9.81, 5.82, 3.75], [5.1, 9.79, 1.51], [3.82, 3.18, 4.41], [5.82, 8.08, 3.66], [1.7, 1.02, 3.77], [1.69, 5.28, 8.02], [5.42, 9.35, 9.0], [1.9, 7.62, 0.1], [9.22, 3.67, 1.26], [6.7, 9.4, 5.84], [6.67, 1.95, 5.46], [0.84, 1.99, 1.07], [3.93, 4.22, 0.61], [9.53, 2.53, 6.81], [2.23, 5.92, 4.87], [9.71, 5.37, 6.49], [8.29, 9.23, 9.42], [1.26, 4.39, 0.25], [3.83, 8.35, 6.18], [9.08, 1.79, 9.59], [9.4, 2.33, 3.71], [3.78, 0.82, 7.16], [0.55, 8.05, 2.84], [5.74, 2.29, 10.2], [6.99, 7.88, 0.75], [4.5, 0.35, 4.1], [8.0, 6.64, 8.5], [7.11, 6.3, 5.37], [1.43, 8.71, 5.7], [1.39, 0.8, 6.78], [3.11, 8.24, 3.37], [2.03, 9.75, 1.65], [0.99, 2.57, 8.56], [7.8, 3.91, 5.07], [4.93, 6.49, 1.58], [2.77, 9.13, 8.37], [4.48, 6.09, 8.95], [7.67, 5.92, 2.48], [3.62, 1.88, 1.89], [4.19, 5.07, 6.44], [9.53, 6.87, 0.73], [3.23, 1.15, 9.83], [1.41, 3.89, 2.97], [9.63, 10.22, 1.82], [6.84, 4.88, 0.03], [8.95, 7.89, 5.95], [0.45, 10.26, 9.47], [1.74, 3.36, 6.2], [0.17, 7.59, 8.43], [9.86, 10.14, 4.35], [3.63, 3.26, 8.38]]}}, "density": {"method": "The volume that VASP's r²SCAN+rVV10 gave after the learned potential's quench.", "known_error": "It was 4% from the measured density (root mean square) in 45 oxide glasses and dense films.", "g_per_cm3": 3.13}, "thermal_conductivity": {"method": "Calculated by the harmonic theory of Allen and Feldman, in r²SCAN+rVV10 without spin, by our plane-wave PAW DFT code. That relaxed the cell's atoms again at its volume, to 0.003 eV/Å, and found its force constants by perturbation theory, at 500 eV and Γ. They were interpolated to 4×4×4 wavevectors, with the long-ranged forces of the Born charges. A mode's diffusivity sums its couplings to the others by the heat flux, and we gave that sum's delta function a Gaussian's standard deviation of 1.5 meV, which is four spacings of the lower half of the modes. The modes have Bose–Einstein statistics, and the structure is frozen at every temperature. Anharmonicity, the long free paths of sound waves, any electrons' heat and a film's interfaces are left out.", "known_error": "It usually reads low, and it failed its check on films. For about 55 bulk oxide glasses at room temperature, it gave a median 0.8 of the measured value, and 0.65 to 1.1 for eight in ten. About a quarter of those were measured as diffusivities, which we multiplied by our own heat capacities. For 19 oxide and nitride films the median was 0.8 too, but that range was 0.5 to 1.6, and it predicted the changes between one laboratory's films no better than assuming none. In–Zn and In–Ga–Zn oxides read 0.45 to 0.75, and no oxide of Hf or Zr could be checked. Other temperatures are nearly unchecked, and the cold values can be much lower still, as Si₃N₄'s was at 100 K.", "at_300_k_w_per_m_k": 1.45, "along_x_y_and_z_at_300_k_w_per_m_k": [1.28, 1.56, 1.51], "by_temperature_w_per_m_k": {"100 K": 0.556, "150 K": 0.884, "200 K": 1.13, "250 K": 1.32, "300 K": 1.45, "400 K": 1.62, "500 K": 1.72, "600 K": 1.78}}, "dielectric_response": {"method": "Perturbation theory in r²SCAN+rVV10 by our DFT code, on a shifted 2×2×2 mesh, with the ions' part from the harmonic modes at Γ. One soft mode can dominate that part in a cell.", "known_error": "These weren't themselves checked against measurements. In 356 oxide cells both constants were a median 2% above those of a method in VASP, whose static constant erred by about 25% against measured oxides. That one was 1.6 to 1.8 times too high for five of nine films with much La or Zr, and only 0.4 to 0.6 of the four highest measured constants, those of Nb₂O₅, SrTa₂O₆, LaLuO₃ and a bismuth borate.", "electronic_dielectric_constant": 2.82, "static_dielectric_constant": 8.51, "mean_born_charges_e": {"Al": 2.71, "Mg": 2.08, "O": -1.83}}, "run_times": ["r²SCAN+rVV10 relaxation, perturbation theory with a field and Allen–Feldman sums in our DFT code (102 atoms): 350 s on 16 vCPUs (AMD EPYC)."]}